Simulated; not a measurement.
{"formula": "C11H13N3O3", "space_group": "P-1", "property": "effective masses", "method": {"name": "r²SCAN+rVV10 without spin–orbit coupling or phonons, as the bare bands' conductivity masses, averaged over each edge's carriers at 300 K", "program": "The DFT code and BoltzTraP2 26.3.1"}, "notes": ["A carrier's mass is the harmonic mean over directions.", "The distance to the next band is the least at one k-point, among the states within 0.1 eV of the edge.", "A density-of-states mass gives the effective density of states at 300 K, and can lie under the conductivity mass where a band isn't parabolic.", "Values are capped at 50 mₑ. A heavier mass is only rough, and the interpolation's noise can make it far too light.", "Coordinates of k are in the reciprocal axes of the conventional cell.", "The remaining notes are on the crystal's structure and ground state.", "In a crystal of molecules, the gap in r²SCAN+rVV10 was typically 35 to 45% narrower than by G₀W₀ in our tests."], "values": {"electron_mass_mₑ": "over 50", "electron_masses_by_direction_mₑ": {"at 2° from c": 29, "at 4° from the normal to the ac plane": "over 50", "at 3° from the normal to the bc plane": "over 50"}, "electron_density_of_states_mass_mₑ": 18, "effective_density_of_conduction_states_at_300_K_per_cm3": 1.9e+21, "conduction_bottom_at": "near k = (0.27, 0.48, −0.1)", "distance_to_the_next_conduction_band_eV": 0.27, "hole_mass_mₑ": 37, "hole_masses_by_direction_mₑ": {"at 11° from b": 16, "at 11° from a": "over 50", "at 3° from the normal to the ab plane": "over 50"}, "hole_density_of_states_mass_mₑ": 20, "effective_density_of_valence_states_at_300_K_per_cm3": 2.2e+21, "valence_top_at": "near k = (−0.13, 0.41, 0.12)", "distance_to_the_next_valence_band_eV": 0.01}, "structure": {"cell": {"a": 6.391, "b": 7.256, "c": 11.983, "alpha": 99.3, "beta": 97.42, "gamma": 89.5}, "sites": [["C", "2i", 0.0616, 0.2038, 0.4575], ["C", "2i", 0.0577, 0.2903, 0.5693], ["C", "2i", 0.1255, 0.5433, 0.2736], ["C", "2i", 0.1323, 0.6504, 0.3924], ["C", "2i", 0.1246, 0.825, 0.6174], ["C", "2i", 0.2957, 0.2566, 0.9241], ["C", "2i", 0.2808, 0.8964, 0.1954], ["C", "2i", 0.319, 0.6813, 0.4671], ["C", "2i", 0.3149, 0.7679, 0.5791], ["C", "2i", 0.3837, 0.7122, 0.1818], ["C", "2i", 0.4388, 0.3538, 0.8664], ["H", "2i", -0.0087, 0.585, 0.2179], ["H", "2i", 0.0545, 0.2971, 0.0106], ["H", "2i", 0.1068, 0.3938, 0.2729], ["H", "2i", 0.211, 0.1574, 0.4298], ["H", "2i", 0.203, 0.3125, 0.6279], ["H", "2i", 0.1114, 0.8827, 0.1674], ["H", "2i", 0.1529, 0.8997, 0.9357], ["H", "2i", 0.1228, 0.8911, 0.7052], ["H", "2i", 0.204, 0.6896, 0.8995], ["H", "2i", 0.301, 0.9597, 0.2853], ["H", "2i", 0.35, 0.9887, 0.1467], ["H", "2i", 0.4677, 0.6342, 0.4384], ["H", "2i", 0.4593, 0.7867, 0.6382], ["O", "2i", 0.0881, 0.7751, 0.9187], ["O", "2i", 0.1521, 0.3662, 0.9674], ["O", "2i", 0.3108, 0.0891, 0.9281], ["N", "2i", 0.3139, 0.5621, 0.2204], ["N", "2i", 0.4383, 0.4127, 0.1988], ["N", "2i", 0.4127, 0.5361, 0.8537]], "relaxed_in": "r²SCAN+rVV10", "starting_structure": "a measured one from the Crystallography Open Database"}, "ground_state": {"method": "r²SCAN+rVV10", "program": "dft", "energy_above_hull_meV_per_atom": 203, "magnetic_order": "none"}, "notes_on_the_results": {"notes": ["The conduction band comes within 0.02 eV of its bottom at a point near k = (−0.13, 0.41, 0.12) too.", "Electrons, whose edge lies at a point near k = (0.27, 0.48, −0.1): 29.4 mₑ at 2° from c, 94 at 4° from the normal to the ac plane and 140 at 3° from the normal to the bc plane, with a harmonic mean of 58. Their band comes within 0.02 eV of that edge at a point near k = (−0.13, 0.41, 0.12), where the gap counts as direct. Their density-of-states mass, with all bands and valleys, is 17.6 mₑ. At the edge's own wavevector, the next band lies 0.42 eV higher. Among the states within 0.1 eV of the edge, that vertical distance falls to about 0.27 eV.", "Holes, whose edge lies at a point near k = (−0.13, 0.41, 0.12): 15.9 mₑ at 11° from b, 78 at 11° from a and 220 at 3° from the normal to the ab plane, with a harmonic mean of 37.4. Their density-of-states mass, with all bands and valleys, is 19.8 mₑ. At the edge's own wavevector, the next band lies 0.10 eV lower. Among the states within 0.1 eV of the edge, that vertical distance falls to about 0.01 eV.", "The remaining notes are on the crystal's structure and ground state.", "Its volume ends 9% smaller than in the measured structure from which it began. The calculation leaves out thermal and zero-point expansion."], "on_the_method": {"known_error": "We have no test on crystals of molecules or on bands as narrow as its electrons' and holes', whose masses depend strongly on the functional, and whose real carriers often hop as small polarons."}}, "run_times": {"this_property": ["r²SCAN+rVV10 single point with band energies, 6 runs (60 atoms, 24 k-points): from 9 s (bands at 39 k-points) to 87 s (bands at 320 k-points) on 16 vCPUs, summing to 4.1 min.", "BoltzTraP2, band interpolation and Boltzmann transport (60 atoms, 8 bands, 361 irreducible k-points): 7 s on 4 vCPUs (Intel Xeon).", "Together these used 66 vCPU-minutes."]}}